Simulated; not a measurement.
{"formula": "InTaS2", "space_group": "P6_3/mmc", "property": "orbital make-up of the electronic states", "method": {"name": "r²SCAN+rVV10, with Löwdin's projections of the states", "program": "our DFT code", "known_error": "In our tests on 61 crystals, our DFT code and VASP agreed within 0.05 eV on a centre and 1 point on a share nine times in ten, but another choice of orbitals often changes a share by 10 to 60% of itself, and typically moves a centre by 0.1 eV, or by 0.3 for an early metal's d and 0.7 for a metal's p."}, "notes": ["Our DFT code projects the states on free atoms' orbitals, made orthogonal by Löwdin's method, and our own script averages over energy, so counts and shares are approximate.", "A shell's centre is the mean energy of the middle 80% of its filled states, over all its element's atoms, and its marks are the means around their 10% and 90% points. Its count includes its share of the bonds, so a formally empty shell has one too.", "Energies are from the Fermi level, and states are counted down to −17 eV. A shell may have gaps between its marks, so its centre is a mean and needn't be a level. Weight in a distant band can pull a mark far out, and the centre too.", "Densities of states are of both spins, and are converged to about 5%, except beside narrow peaks and in dips. Those at the Fermi level are averaged over about 0.1 eV, so beside a steep edge they take in its tail.", "The rest of the states lies in shells that aren't named, such as most elements' outer s, or in no orbital, as between the atoms. Most metals' empty p shells aren't projected on, so their neighbours' counts and shares take in part of that weight.", "These states are calculated without spin–orbit coupling, which would split In 5p and Ta 5d."], "values": {"filled_shells": {"In 5s": {"electrons_per_atom": 1.5, "centre_eV": -4.24, "lower_mark_eV": -7.7, "upper_mark_eV": -1.8}, "In 5p": {"electrons_per_atom": 1.3, "centre_eV": null, "lower_mark_eV": null, "upper_mark_eV": -0.5}, "Ta 5d": {"electrons_per_atom": 4.0, "centre_eV": null, "lower_mark_eV": null, "upper_mark_eV": -0.4}, "S 3p": {"electrons_per_atom": 4.5, "centre_eV": -4.05, "lower_mark_eV": -6.3, "upper_mark_eV": -2.1}}, "states_at_the_fermi_level_per_eV_per_atom": 0.36, "mean_states_per_eV_per_atom_in_ranges_from_the_fermi_level": {"−1.5 to 0 eV": 0.33, "−0.3 to 0 eV": 0.4, "0 to 0.3 eV": 0.33, "0 to 1.5 eV": 0.2}, "shares_at_the_fermi_level_percent": {"Ta 5d": 45, "In 5p": 26, "S 3p": 19, "In 5s": 4, "the rest": 6}, "states_at_the_fermi_level_per_eV_per_atom_of_its_element": {"In 5s": 0.051, "In 5p": 0.38, "Ta 5d": 0.65, "S 3p": 0.14}}, "structure": {"cell": {"a": 3.32, "c": 16.821}, "sites": [["In", "2a", 0, 0, 0], ["Ta", "2b", 0, 0, 0.25], ["S", "4f", "1/3", "2/3", 0.1572]], "relaxed_in": "r²SCAN+rVV10", "starting_structure": "a calculated one from the Materials Project"}, "ground_state": {"method": "r²SCAN+rVV10", "program": "our DFT code", "energy_above_hull_meV_per_atom": 41, "magnetic_order": "none"}, "notes_on_the_results": {"notes": ["Part of In 5p lies far down, among the s bands, which pull its lower mark down to −11.7 eV, and can pull its centre too, which comes out at −4.72 eV, so neither is given as a value.", "Part of Ta 5d lies far down, among the s bands, which pull its lower mark down to −9.8 eV, and can pull its centre too, which comes out at −3.35 eV, so neither is given as a value.", "Within 1.5 eV of the Fermi level the density of states, per eV and atom and averaged over about 0.1 eV, is highest (0.63) at −0.65 eV. It stays above half of that from −0.97 to +0.33 eV. Within 1.5 eV of the Fermi level it is lowest (0.086) at −1.35 eV.", "The remaining notes are on the crystal's structure and ground state.", "The crystal lies 41 meV per atom above another structure of this formula, one from the Materials Project in space group P-6m2."]}, "run_times": {"this_property": ["Our DFT code, r²SCAN+rVV10 single point with density of states (8 atoms, 432 k-points, 2,116-point k-mesh for the density of states): 11 s on 16 vCPUs (AMD EPYC)."]}}